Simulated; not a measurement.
{"formula": "Cs2NiAs2", "space_group": "Cmcm", "property": "electric field gradients and quadrupole couplings", "method": {"name": "r²SCAN+rVV10", "program": "our DFT code", "known_error": "In our tests on 74 crystals, 83 quadrupole couplings of various elements lay typically 10% from the measured ones, and within 25% four times in five, though small ones can be far off."}, "notes": ["The gradients are for atoms at rest. Vzz is the tensor's principal value of largest size. A coupling is the size of eQVzz/h, for the isotope's tabulated quadrupole moment Q (Stone, IAEA, INDC(NDS)-0833, 2021). A site's number counts its element's sites in the structure's order.", "The gradient at Ni is less sure than the known error says. In our repeats of gradients over 0.3 × 10²¹ V/m² that passed our other checks, our DFT code's and VASP's sizes differed by over a quarter at 17 of 48 sites of Ni and 12 of 44 of Ir, against 4% of all others."], "caution": "Some of these results are doubtful; see the notes after them.", "values": {"sites": {"Cs1": {"Vzz_1e21_V_per_m2": 7.15, "asymmetry": 0.46, "isotope": "133Cs", "quadrupole_coupling_size_MHz": 0.593, "highest_NQR_line_MHz": 0.124}, "Cs2": {"Vzz_1e21_V_per_m2": -5.66, "asymmetry": 0.96, "isotope": "133Cs", "quadrupole_coupling_size_MHz": 0.469, "highest_NQR_line_MHz": 0.09}, "Ni": {"Vzz_1e21_V_per_m2": -4.84, "asymmetry": 0.3, "isotope": "61Ni", "quadrupole_coupling_size_MHz": 18.9, "highest_NQR_line_MHz": 9.62}, "As": {"Vzz_1e21_V_per_m2": 18.3, "asymmetry": 0.06, "Vzz_axis": "at 73° to its shortest bond (to Ni)", "isotope": "75As", "quadrupole_coupling_size_MHz": 138, "highest_NQR_line_MHz": 68.9}}}, "structure": {"cell": {"a": 7.119, "b": 14.368, "c": 6.095}, "sites": [["Cs", "4c", 0, 0.2089, 0.25], ["Cs", "4c", 0, 0.598, 0.25], ["Ni", "4a", 0, 0, 0], ["As", "8g", 0.1693, 0.909, 0.25]], "relaxed_in": "r²SCAN+rVV10", "starting_structure": "a calculated one from the Materials Project"}, "ground_state": {"method": "r²SCAN+rVV10", "program": "our DFT code", "energy_above_hull_meV_per_atom": 0, "magnetic_order": "none"}, "notes_on_the_results": {"notes": ["Among the atoms of As, Vzz lies along 2 different directions.", "By Löwdin's projections, As's p orbital along the axis of Vzz holds 1.01 electrons, and the two across it 1.34 each on average. These counts move charge from anions to cations, so they compare only between sites with like neighbours, and to about 0.03 electron. In our tests such counts followed large changes of a gradient, but not always those of about 10%.", "Where the asymmetry is near 1, Vzz's sign and axis say little.", "The remaining notes are on the crystal's structure and ground state.", "At its size, the gap in r²SCAN+rVV10 is typically 20 to 40% too narrow, by our tests, and can be under half the real one."]}, "run_times": {"this_property": ["Our DFT code, r²SCAN+rVV10 single point with electric field gradients (10 atoms, 128 k-points): 42 s on 4 vCPUs (Intel Xeon).", "Our DFT code, r²SCAN+rVV10 single point (10 atoms, 128 k-points): 57 s on 4 vCPUs (Intel Xeon).", "Together these used 6.6 vCPU-minutes."]}}